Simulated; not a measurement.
{"formula": "C10H18F6N4Si", "space_group": "P2_1/c", "property": "relaxed structure and formation energy", "method": {"name": "r²SCAN+rVV10", "program": "dft", "known_error": "On molecular and organic crystals with hydrogen in our tests, none with a Hubbard U, it put 14 formation energies 0.1 eV per atom below their measured enthalpies, and made volumes 5% too small, on average. Its competing phases and elements may have used any of our builds. Put on one zero, their energies agreed within 0.13 meV per atom in nine of ten, but about one magnetic run in fifty ended in another state."}, "notes": ["The hull is built from a list of measured and predicted phases of these elements, in the same method. Most of those were relaxed by a learned potential and then loosely by DFT, which in a few left the potential's cell as it was.", "The formation energy leaves out zero-point energy, which matters with so much hydrogen.", "The cohesive energy is relative to free atoms, and not to free molecules.", "An organic compound can lie far above the hull and still keep, since its bonds change only over high barriers.", "The groups are judged by their atoms' distances, and leave out bonds to metals.", "A label such as N1 counts that element's sites, in the structure's order.", "The formation energy is relative to N₂ molecules, H₂ molecules, diamond Si, graphite and F₂ molecules.", "Our list of phases has no other structure of this formula, so none was compared.", "In a crystal of molecules, the gap in r²SCAN+rVV10 was typically 35 to 45% narrower than by G₀W₀ in our tests."], "values": {"formation_energy_eV_per_atom": -0.721, "energy_above_hull_meV_per_atom": 163, "cohesive_energy_eV_per_atom": 4.53, "band_gap_eV": 4.87, "gap_is_direct": false, "least_direct_gap_eV": 4.92, "density_g_per_cm3": 1.71, "volume_Å3_per_atom": 8.39, "magnetic_order": "none", "covalent_groups_of_non_metals_per_formula_unit": {"C5H9N2": 2, "SiF6": 1}, "dimensions_of_bonding": 0, "is_polar": false, "nearest_neighbours_Å": {"H–C": 1.08, "N–C": 1.33, "Si–F": 1.69}, "neighbours": {"N1 and N2": "3 C at 1.33 to 1.46 Å", "H1, H2, H3, H4, H5, H6, H7, H8 and H9": "1 C at 1.08 to 1.09 Å", "Si": "6 F (2 at 1.69 and 4 at 1.70 Å) [SiF₆ octahedron]", "C1": "1 H at 1.08 Å and 2 N at 1.33 Å (N–C–N 108°)", "C2 and C4": "1 H at 1.08 Å, 1 C at 1.36 Å and 1 N at 1.38 Å (C–C–N 107°)", "C3 and C5": "3 H at 1.09 Å and 1 N at 1.46 Å", "F1, F2 and F3": "1 Si at 1.69 to 1.70 Å"}, "lowest_mixture_of_other_formulas": [{"formula": "Si(NH3)2F4", "space_group": "P2_1/c", "share_of_atoms": 0.333, "formation_energy_eV_per_atom": -1.666, "structure_is_from": "the Materials Project"}, {"formula": "NH4F", "space_group": "P-43m", "share_of_atoms": 0.308, "formation_energy_eV_per_atom": -0.962, "structure_is_from": "our own calculations"}, {"formula": "C", "share_of_atoms": 0.231}, {"formula": "CH4", "space_group": "I-43m", "share_of_atoms": 0.128, "formation_energy_eV_per_atom": -0.258, "structure_is_from": "the Materials Project"}], "energy_above_that_mixture_meV_per_atom": 163}, "structure": {"cell": {"a": 8.195, "b": 9.543, "c": 11.626, "beta": 134}, "sites": [["N", "4e", 0.0089, 0.0194, 0.3629], ["N", "4e", 0.3139, 0.6041, 0.0305], ["H", "4e", -0.0053, 0.7075, 0.8525], ["H", "4e", 0.1562, 0.2236, 0.4541], ["H", "4e", 0.2627, 0.5335, 0.3836], ["H", "4e", 0.2471, 0.6674, 0.2681], ["H", "4e", 0.3388, 0.4968, 0.2749], ["H", "4e", 0.3604, 0.6829, 0.579], ["H", "4e", 0.4192, 0.2062, 0.2589], ["H", "4e", 0.4399, 0.2359, 0.4189], ["H", "4e", 0.4477, 0.5637, 0.8292], ["Si", "2a", 0, 0, 0], ["C", "4e", 0.0902, 0.6108, 0.9048], ["C", "4e", 0.1852, 0.112, 0.4642], ["C", "4e", 0.2267, 0.5563, 0.2761], ["C", "4e", 0.378, 0.0343, 0.5698], ["C", "4e", 0.4635, 0.725, 0.1132], ["F", "4e", 0.0684, 0.0945, 0.1518], ["F", "4e", 0.13, 0.6422, 0.6221], ["F", "4e", 0.2484, 0.0488, 0.0581]], "relaxed_in": "r²SCAN+rVV10", "before_relaxation": {"source": "a measured one from the Crystallography Open Database", "space_group": "P2_1/c", "cell": {"a": 8.224, "b": 9.79, "c": 12.016, "beta": 133.09}, "sites": [["N", "4e", 0.0129, 0.0311, 0.3625], ["N", "4e", 0.3068, 0.5894, 0.0296], ["H", "4e", 0.02, 0.6721, 0.861], ["H", "4e", 0.1591, 0.2124, 0.4561], ["H", "4e", 0.236, 0.558, 0.359], ["H", "4e", 0.25, 0.664, 0.271], ["H", "4e", 0.311, 0.515, 0.273], ["H", "4e", 0.372, 0.718, 0.59], ["H", "4e", 0.444, 0.188, 0.282], ["H", "4e", 0.468, 0.227, 0.42], ["H", "4e", 0.488, 0.5695, 0.842], ["Si", "2a", 0, 0, 0], ["C", "4e", 0.0929, 0.5943, 0.9042], ["C", "4e", 0.1835, 0.1205, 0.4659], ["C", "4e", 0.2149, 0.5678, 0.2745], ["C", "4e", 0.3666, 0.0453, 0.5697], ["C", "4e", 0.4535, 0.7073, 0.1128], ["F", "4e", 0.0436, 0.1194, 0.1182], ["F", "4e", 0.1257, 0.6169, 0.6399], ["F", "4e", 0.2474, 0.0388, 0.0576]]}}, "measured": ["Measured at an unlisted temperature: a = 8.224 Å, b = 9.790 Å, c = 12.016 Å and β = 133.09° (Tian et al., Acta Crystallographica E, 2013; COD 2238388). The relaxed volume is 7.4% smaller. In the measured cell, the relaxed fractional coordinates put the farthest atom 0.39 Å from its measured place."], "notes_on_the_results": {"notes": ["DFT reaches this structure both by itself and after a learned potential has taken the relaxation's first steps. No distortion of lower symmetry was looked for, except any that an order of spins or orbitals brings, so the crystal may be unstable against one.", "Its volume ends 7% smaller than in the measured structure from which it began. The calculation leaves out thermal and zero-point expansion.", "The strongest bonds, judged by their lengths, form separate C₅H₉N₂ and SiF₆ groups, and the shortest contact between those is H–F at 1.95 Å. Between atoms other than H it is N–F at 2.91 Å.", "The NH₄F in the mixture lies 11 meV per atom below a measured form, which is in space group P6_3mc (COD 2107259).", "No moments survive from a start with parallel spins.", "The band gap is indirect, from the zone-boundary point k = (0.5, 0, 0) to Γ. The least direct gap lies at the zone-boundary point k = (0.5, 0, 0). Here k is in the reciprocal axes of the conventional cell."]}, "run_times": {"relaxation_and_ground_state": ["The learned potential PET-MAD, first guess at the structure, which DFT may not use (78 atoms): 44 s on 4 vCPUs (AMD EPYC).", "r²SCAN+rVV10 single point, 2 runs (78 atoms, 16 k-points, spin-polarised): 12 to 23 s each on 16 vCPUs.", "r²SCAN+rVV10 relaxation, 4 runs (78 atoms): from 19 s (12 k-points, 9 steps) to 25 s (72 k-points, 2 steps) on 16 vCPUs, summing to 89 s.", "r²SCAN+rVV10 single point with band energies, 3 runs (78 atoms, 16 k-points): from 14 s (bands at 35 k-points) to 25 s (bands at 69 k-points) on 16 vCPUs (AMD EPYC), summing to 53 s.", "Together these used 50 vCPU-minutes."]}}